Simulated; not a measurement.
{"material": "PdGa₅ on SiGe(110)", "family": "metallic compounds on silicon and germanium", "design": {"semiconductor": "SiGe", "face": "(110)", "contact": "PdGa5"}, "name": "PdGa₅ on SiGe(110)", "semiconductor": "SiGe", "semiconductor_face": "(110)", "contact": "PdGa5", "contact_structure": "relaxed from COD 1522867", "contact_space_group": "I4/mcm", "spin": "none, so any magnetic order is left out", "terminating_element": null, "segregated_element": null, "method": "Periodic cells of alternating semiconductor and contact, each with two interfaces and its own orientation of the contact, which takes the strain. The learned potential PET-MAD chose each cell's endings and arrangement. Our DFT code then relaxed all but the semiconductor's middle in r²SCAN (PAW, 480 eV). A barrier joins r²SCAN's Fermi level to the bulk's HSE06 band edges through the electrostatic potential in that middle, with spin–orbit coupling in the valence edge. It and the interface energy are means of the cell's two interfaces. The interface energy is against the bulk semiconductor and the strained contact, whose strain energy is the learned potential's, at the chemical potentials given, which are in the middle of any range that is left free, and against the pure element for any added atoms. That with no reservoir has each cell at the potentials that favour it least, of those that the two crystals allow. A relaxation has settled once its forces are under 0.12 eV/Å and the next step promises under 0.03 eV, or once they are under 0.35 eV/Å and two steps have gained under 0.03 eV.", "check_against_measurements": {"summary": "This method failed its comparison with measurements on such contacts. Against published barriers of 12 compound contacts on Si and Ge, half of them sputtered nitrides and most with one reading, it was 0.30 eV off (root mean square). The difference between two contacts was 0.36 eV off, which is worse than the 0.26 eV of predicting none, and had the right sign in only 7 of 18 pairs that differ by 0.2 eV or more. Three of the nitrides, including the worst miss, had an amorphous layer at the interface, which the calculation lacks, but it fails without them too. SiGe and interface energies are unchecked. So these values are this method's, and aren't known to be a real contact's.", "properties": {}}, "notes": ["every interface is clean and at 0 K; the search lets the outer 3 to 4 Å of each crystal mix, which for a reactive metal can take up most or all of the contact, as that may be only 11 Å thick", "the search is short and can miss the lowest arrangement, and the barriers have no image lowering or band bending", "the k-mesh is shifted to leave out the zone's centre, so states at a band's very edge aren't sampled; a negative barrier means that the Fermi level lies in the band, and its size is rough", "VASP supplied the band edges' small steps from the k-mesh to the true extrema, and the spin–orbit shift", "SiGe is an ordered crystal, which stands for the alloy with equal parts"], "caution": "Some of these results are doubtful; see the notes after them.", "electron_barrier_eV": 0.89, "hole_barrier_eV": 0.15, "hse06_band_gap_eV": 1.03, "interface_energy_J_per_m2": 0.58, "interface_energy_with_no_reservoir_J_per_m2": 0.75, "values_are": "means over the cells", "cells_without_a_result": 0, "barrier_standard_error_eV": 0.07, "barrier_standard_error_is": "from the 0.14 eV by which such a contact's cells usually scatter", "chemical_potentials_against_the_elements_eV": {"Si": 0.01, "Ge": 0.01, "Pd": -0.69, "Ga": -0.13}, "cells": [{"contact_face": "(112)", "contact_strains_percent": [5.5, 0.9], "area_angstrom2": 65.2, "formula": "Ga44Ge39Pd11Si39", "electron_barrier_eV": 0.88, "hole_barrier_eV": 0.16, "interface_energy_J_per_m2": 0.54, "rough_electron_barriers_at_the_semiconductors_upper_and_lower_faces_from_the_field_in_its_middle_eV": [0.95, 0.81], "k_mesh": [4, 4, 1], "largest_force_eV_per_angstrom": 0.055, "relaxation_settled": true, "thickest_mixed_layer_angstrom": 0.0, "contact_atoms": 55, "contact_atoms_over_3.6_angstrom_from_the_semiconductors": 38, "structure_from_the_learned_potential": {"lattice_angstrom": [[3.921, 5.545, 0.0], [-7.841, 5.545, 0.0], [3.965, -0.603, 40.846]], "species": ["Ga", "Ga", "Ga", "Ga", "Ga", "Ga", "Ga", "Pd", "Ga", "Pd", "Ga", "Ga", "Pd", "Ga", "Si", "Si", "Ge", "Si", "Ge", "Ge", "Ge", "Si", "Ge", "Ge", "Si", "Si", "Si", "Si", "Si", "Ge", "Ge", "Ge", "Si", "Si", "Si", "Ge", "Ge", "Ge", "Si", "Si", "Si", "Ge", "Ge", "Ge", "Si", "Si", "Si", "Ge", "Ge", "Ge", "Si", "Si", "Si", "Ge", "Ge", "Ge", "Si", "Si", "Si", "Ge", "Ge", "Ge", "Si", "Si", "Si", "Ge", "Ge", "Ge", "Si", "Si", "Si", "Ge", "Ge", "Ge", "Ge", "Ge", "Si", "Ge", "Si", "Si", "Ge", "Si", "Si", "Ge", "Si", "Ge", "Si", "Ge", "Ge", "Si", "Ge", "Si", "Ga", "Ga", "Ga", "Ga", "Pd", "Pd", "Ga", "Ga", "Ga", "Ga", "Ga", "Ga", "Ga", "Ga", "Ga", "Pd", "Pd", "Ga", "Ga", "Ga", "Ga", "Ga", "Ga", "Ga", "Ga", "Ga", "Ga", "Pd", "Pd", "Ga", "Ga", "Ga", "Ga", "Ga", "Ga", "Ga", "Ga", "Ga", "Ga", "Pd", "Pd"], "cartesian_positions_angstrom": [[1.492, 4.777, -16.878], [-5.699, 6.122, -16.193], [-2.897, 3.838, -15.813], [-1.757, 8.859, -15.592], [-1.231, 6.25, -15.49], [0.409, 3.072, -15.041], [-4.63, 9.373, -14.902], [-1.755, 1.83, -14.347], [-4.393, 5.035, -13.966], [-5.539, 7.239, -13.961], [0.743, 5.529, -13.697], [-2.881, 7.204, -13.735], [-1.666, 4.603, -13.744], [0.188, 0.423, -13.493], [-1.912, 2.626, -12.058], [-5.819, 8.328, -11.864], [-3.91, 3.993, -11.788], [-2.048, 8.286, -11.75], [0.021, 4.126, -11.692], [-3.899, 9.795, -11.643], [1.973, 6.954, -9.9], [-3.934, 5.489, -9.872], [-5.839, 6.962, -9.848], [-1.995, 6.898, -9.804], [0.001, 5.568, -9.808], [-7.819, 5.616, -9.729], [-1.961, 2.784, -7.91], [-1.972, 8.295, -7.844], [-5.855, 8.323, -7.861], [-3.934, 4.148, -7.873], [0.016, 4.163, -7.854], [-3.906, 9.723, -7.808], [-3.923, 5.532, -5.897], [-7.839, 5.563, -5.862], [0.006, 5.542, -5.887], [-1.961, 6.92, -5.879], [-5.87, 6.939, -5.89], [1.96, 6.948, -5.913], [-1.96, 8.317, -3.921], [-5.881, 8.317, -3.921], [-1.96, 2.772, -3.921], [-3.921, 4.158, -3.921], [-3.921, 9.703, -3.921], [0.0, 4.158, -3.921], [-3.921, 5.545, -1.96], [0.0, 0.0, -1.96], [0.0, 5.545, -1.96], [-1.96, 6.931, -1.96], [-5.881, 6.931, -1.96], [1.96, 6.931, -1.96], [-1.96, 8.317, 0.0], [-5.881, 8.317, 0.0], [-1.96, 2.772, 0.0], [-3.921, 4.158, 0.0], [-3.921, 9.703, 0.0], [0.0, 4.158, 0.0], [-3.921, 5.545, 1.96], [-7.841, 5.545, 1.96], [0.0, 5.545, 1.96], [-1.96, 6.931, 1.96], [-5.881, 6.931, 1.96], [1.96, 6.931, 1.96], [-1.96, 8.317, 3.921], [1.96, 2.772, 3.921], [-1.96, 2.772, 3.921], [-3.921, 4.158, 3.921], [-3.921, 9.703, 3.921], [0.0, 4.158, 3.921], [-3.917, 5.549, 5.875], [-7.843, 5.527, 5.908], [-0.016, 5.546, 5.882], [-1.964, 6.953, 5.914], [-5.886, 6.927, 5.872], [1.961, 6.916, 5.879], [-3.904, 4.156, 7.825], [-0.025, 4.159, 7.843], [-5.896, 8.319, 7.823], [-3.929, 9.704, 7.905], [-1.966, 2.738, 7.85], [-1.96, 8.328, 7.91], [-5.879, 6.887, 9.732], [-3.889, 5.569, 9.754], [-0.06, 5.553, 9.81], [1.94, 6.875, 9.814], [-3.917, 11.06, 9.914], [-1.967, 7.012, 9.937], [-5.862, 8.342, 11.606], [-0.044, 4.047, 11.662], [-3.894, 4.214, 11.708], [-2.012, 2.736, 11.745], [-3.943, 9.741, 11.953], [-1.923, 8.32, 12.057], [-3.522, 5.909, 13.498], [-5.562, 7.348, 13.726], [0.07, 5.156, 13.823], [1.804, 7.018, 13.818], [-1.377, 7.275, 14.184], [2.719, 4.573, 14.242], [-4.654, 4.055, 15.068], [-7.045, 5.807, 15.034], [-3.47, 8.342, 15.274], [1.08, 3.25, 15.593], [-2.006, 5.34, 15.591], [-1.474, 2.778, 15.98], [-0.015, 7.279, 16.427], [2.217, 5.692, 16.52], [-4.516, 6.819, 17.225], [-3.258, 4.254, 17.429], [0.571, 1.587, 17.408], [-6.166, 4.594, 17.312], [-1.126, 5.625, 18.262], [1.107, 3.989, 18.34], [-1.519, 2.77, 18.816], [-0.707, 8.426, 18.915], [3.362, 5.634, 18.986], [-3.427, 8.419, 19.156], [-5.955, 7.152, 19.712], [-3.708, 5.582, 19.601], [1.259, 6.637, 20.604], [2.508, 4.048, 20.647], [-1.434, 6.815, 20.625], [-0.379, 4.386, 20.67], [-7.048, 5.458, 21.484], [-4.936, 3.759, 21.507], [-3.59, 8.21, 22.07], [1.193, 2.856, 22.334], [-2.968, 5.617, 22.143], [-1.544, 2.684, 22.483], [-0.255, 6.944, 23.015], [2.127, 5.395, 22.877], [-4.734, 6.419, 24.002], [-3.508, 3.813, 23.728], [0.493, 1.041, 23.814]]}, "structure_relaxed_in_r2scan": {"lattice_angstrom": [[3.921, 5.545, 0.0], [-7.841, 5.545, 0.0], [3.982, -0.46, 40.925]], "species": ["Ga", "Ga", "Ga", "Ga", "Ga", "Ga", "Ga", "Pd", "Ga", "Pd", "Ga", "Ga", "Pd", "Ga", "Si", "Si", "Ge", "Si", "Ge", "Ge", "Ge", "Si", "Ge", "Ge", "Si", "Si", "Si", "Si", "Si", "Ge", "Ge", "Ge", "Si", "Si", "Si", "Ge", "Ge", "Ge", "Si", "Si", "Si", "Ge", "Ge", "Ge", "Si", "Si", "Si", "Ge", "Ge", "Ge", "Si", "Si", "Si", "Ge", "Ge", "Ge", "Si", "Si", "Si", "Ge", "Ge", "Ge", "Si", "Si", "Si", "Ge", "Ge", "Ge", "Si", "Si", "Si", "Ge", "Ge", "Ge", "Ge", "Ge", "Si", "Ge", "Si", "Si", "Ge", "Si", "Si", "Ge", "Si", "Ge", "Si", "Ge", "Ge", "Si", "Ge", "Si", "Ga", "Ga", "Ga", "Ga", "Pd", "Pd", "Ga", "Ga", "Ga", "Ga", "Ga", "Ga", "Ga", "Ga", "Ga", "Pd", "Pd", "Ga", "Ga", "Ga", "Ga", "Ga", "Ga", "Ga", "Ga", "Ga", "Ga", "Pd", "Pd", "Ga", "Ga", "Ga", "Ga", "Ga", "Ga", "Ga", "Ga", "Ga", "Ga", "Pd", "Pd"], "cartesian_positions_angstrom": [[1.498, 4.582, -16.941], [-5.768, 6.098, -16.147], [-2.796, 3.764, -15.871], [-1.804, 8.934, -15.526], [-1.151, 6.374, -15.373], [0.406, 2.972, -15.048], [-4.64, 9.336, -14.87], [-1.793, 1.767, -14.34], [-4.313, 5.008, -13.978], [-5.556, 7.199, -13.888], [0.823, 5.399, -13.716], [-2.923, 7.247, -13.678], [-1.6, 4.535, -13.789], [0.16, 0.396, -13.45], [-1.932, 2.626, -12.032], [-5.819, 8.335, -11.818], [-3.925, 4.005, -11.754], [-2.042, 8.29, -11.703], [0.01, 4.102, -11.656], [-3.898, 9.789, -11.594], [1.966, 6.966, -9.879], [-3.94, 5.496, -9.84], [-5.843, 6.968, -9.814], [-1.996, 6.894, -9.768], [0.003, 5.578, -9.784], [-7.824, 5.632, -9.696], [-1.965, 2.797, -7.895], [-1.975, 8.306, -7.83], [-5.858, 8.336, -7.844], [-3.938, 4.152, -7.85], [0.012, 4.17, -7.842], [-3.909, 9.726, -7.79], [-3.926, 5.541, -5.886], [-7.838, 5.568, -5.854], [0.004, 5.548, -5.879], [-1.963, 6.926, -5.873], [-5.872, 6.945, -5.884], [1.961, 6.951, -5.909], [-1.96, 8.317, -3.921], [-5.881, 8.317, -3.921], [-1.96, 2.772, -3.921], [-3.921, 4.158, -3.921], [-3.921, 9.703, -3.921], [0.0, 4.158, -3.921], [-3.921, 5.545, -1.96], [0.0, 0.0, -1.96], [0.0, 5.545, -1.96], [-1.96, 6.931, -1.96], [-5.881, 6.931, -1.96], [1.96, 6.931, -1.96], [-1.96, 8.317, 0.0], [-5.881, 8.317, 0.0], [-1.96, 2.772, 0.0], [-3.921, 4.158, 0.0], [-3.921, 9.703, 0.0], [0.0, 4.158, 0.0], [-3.921, 5.545, 1.96], [-7.841, 5.545, 1.96], [0.0, 5.545, 1.96], [-1.96, 6.931, 1.96], [-5.881, 6.931, 1.96], [1.96, 6.931, 1.96], [-1.96, 8.317, 3.921], [1.96, 2.772, 3.921], [-1.96, 2.772, 3.921], [-3.921, 4.158, 3.921], [-3.921, 9.703, 3.921], [0.0, 4.158, 3.921], [-3.916, 5.547, 5.866], [-7.847, 5.522, 5.9], [-0.014, 5.541, 5.872], [-1.962, 6.944, 5.9], [-5.89, 6.916, 5.857], [1.958, 6.909, 5.864], [-3.904, 4.146, 7.803], [-0.03, 4.144, 7.819], [-5.908, 8.299, 7.803], [-3.942, 9.678, 7.882], [-1.97, 2.733, 7.824], [-1.962, 8.326, 7.883], [-5.9, 6.834, 9.685], [-3.889, 5.558, 9.725], [-0.062, 5.538, 9.77], [1.927, 6.858, 9.768], [-3.948, 11.033, 9.875], [-1.967, 7.002, 9.901], [-5.874, 8.288, 11.54], [-0.044, 4.012, 11.599], [-3.897, 4.192, 11.679], [-2.01, 2.717, 11.685], [-3.976, 9.708, 11.924], [-1.944, 8.328, 11.99], [-3.496, 5.876, 13.477], [-5.634, 7.304, 13.684], [0.089, 5.202, 13.702], [1.891, 6.995, 13.757], [-1.393, 7.293, 14.156], [2.733, 4.553, 14.26], [-4.666, 4.085, 15.02], [-6.992, 5.757, 15.063], [-3.539, 8.247, 15.126], [1.061, 3.231, 15.569], [-1.962, 5.274, 15.531], [-1.438, 2.766, 15.916], [-0.018, 7.304, 16.39], [2.247, 5.696, 16.528], [-4.428, 6.973, 17.261], [-3.19, 4.25, 17.449], [0.572, 1.634, 17.469], [-6.039, 4.753, 17.386], [-1.095, 5.69, 18.201], [1.098, 4.036, 18.359], [-1.551, 2.812, 18.912], [-0.755, 8.422, 18.852], [3.237, 5.768, 19.056], [-3.43, 8.548, 19.126], [-5.978, 7.156, 19.768], [-3.712, 5.537, 19.637], [1.239, 6.652, 20.715], [2.575, 4.055, 20.685], [-1.385, 6.85, 20.65], [-0.458, 4.373, 20.751], [-7.051, 5.485, 21.527], [-4.871, 3.765, 21.496], [-3.619, 8.195, 22.127], [1.214, 2.899, 22.388], [-2.922, 5.635, 22.153], [-1.514, 2.724, 22.647], [-0.21, 6.939, 23.145], [2.123, 5.365, 23.068], [-4.712, 6.429, 24.102], [-3.54, 3.889, 23.781], [0.542, 1.041, 23.86]]}}, {"contact_face": "(110)", "contact_strains_percent": [3.2, -6.7], "area_angstrom2": 87.0, "formula": "Ga52Ge52Pd14Si52", "electron_barrier_eV": 0.97, "hole_barrier_eV": 0.07, "interface_energy_J_per_m2": 0.53, "k_mesh": [4, 2, 1], "largest_force_eV_per_angstrom": 0.057, "relaxation_settled": true, "thickest_mixed_layer_angstrom": 0.0, "contact_atoms": 66, "contact_atoms_over_3.6_angstrom_from_the_semiconductors": 46, "structure_from_the_learned_potential": {"lattice_angstrom": [[3.921, 5.545, 0.0], [-11.762, 5.545, 0.0], [-6.887, 1.361, 38.956]], "species": ["Ga", "Ga", "Ga", "Ga", "Pd", "Pd", "Pd", "Pd", "Ga", "Ga", "Ga", "Ga", "Ga", "Ga", "Ga", "Ga", "Pd", "Si", "Ge", "Si", "Si", "Si", "Ge", "Ge", "Ge", "Ge", "Si", "Ge", "Si", "Ge", "Si", "Ge", "Si", "Si", "Si", "Ge", "Ge", "Si", "Si", "Ge", "Ge", "Si", "Si", "Si", "Si", "Ge", "Ge", "Ge", "Ge", "Si", "Si", "Si", "Si", "Ge", "Ge", "Ge", "Ge", "Si", "Si", "Si", "Si", "Ge", "Ge", "Ge", "Ge", "Si", "Si", "Si", "Si", "Ge", "Ge", "Ge", "Ge", "Si", "Si", "Si", "Si", "Ge", "Ge", "Ge", "Ge", "Si", "Si", "Si", "Si", "Ge", "Ge", "Ge", "Ge", "Si", "Si", "Si", "Si", "Ge", "Ge", "Ge", "Ge", "Ge", "Ge", "Si", "Si", "Ge", "Ge", "Si", "Si", "Si", "Ge", "Si", "Ge", "Si", "Ge", "Si", "Ge", "Ge", "Ge", "Ge", "Si", "Si", "Si", "Ge", "Si", "Pd", "Ga", "Ga", "Ga", "Ga", "Ga", "Ga", "Ga", "Ga", "Pd", "Pd", "Pd", "Pd", "Ga", "Ga", "Ga", "Ga", "Ga", "Ga", "Ga", "Ga", "Ga", "Ga", "Ga", "Ga", "Ga", "Ga", "Ga", "Ga", "Pd", "Pd", "Ga", "Ga", "Ga", "Ga", "Pd", "Pd", "Ga", "Ga", "Ga", "Ga", "Ga", "Ga", "Ga", "Ga", "Ga", "Ga", "Ga", "Ga"], "cartesian_positions_angstrom": [[1.922, 5.954, -16.025], [-4.004, 8.612, -15.704], [-5.394, 3.861, -15.68], [0.62, 1.25, -15.753], [-9.558, 4.922, -15.082], [-4.761, 6.263, -15.038], [-3.705, 2.07, -15.016], [1.234, 3.669, -15.058], [-1.236, 2.929, -14.616], [-8.058, 9.832, -14.497], [-7.183, 5.406, -14.101], [-2.288, 7.145, -14.044], [-3.163, 4.629, -14.033], [-6.319, 7.928, -14.03], [-9.133, 7.248, -13.897], [-0.28, 5.411, -13.759], [2.273, 6.198, -13.468], [-2.017, 8.249, -11.855], [-7.73, 4.312, -11.847], [-1.93, 2.439, -11.824], [-5.907, 8.649, -11.798], [-9.745, 8.314, -11.776], [-3.86, 3.924, -11.776], [-7.992, 9.968, -11.772], [-0.051, 4.005, -11.71], [-5.833, 7.035, -9.931], [-3.934, 5.5, -9.923], [-1.973, 6.874, -9.87], [-7.777, 5.627, -9.847], [-9.775, 6.95, -9.796], [-0.024, 5.469, -9.792], [-1.992, 1.326, -9.714], [3.921, 5.599, -9.721], [-1.967, 8.287, -7.897], [-5.83, 8.32, -7.884], [-7.803, 4.191, -7.89], [-3.954, 4.177, -7.886], [-9.788, 8.32, -7.832], [-2.004, 2.777, -7.825], [-7.807, 9.686, -7.827], [-0.018, 4.131, -7.813], [-7.823, 5.544, -5.896], [-3.929, 5.539, -5.898], [0.007, 0.0, -5.878], [-0.011, 5.543, -5.875], [-5.866, 6.946, -5.899], [-1.968, 6.936, -5.898], [-9.788, 6.927, -5.878], [-1.968, 1.382, -5.874], [-5.881, 8.317, -3.921], [-5.881, 2.772, -3.921], [1.96, 2.772, -3.921], [-1.96, 2.772, -3.921], [-7.841, 4.158, -3.921], [-3.921, 4.158, -3.921], [-7.841, 9.703, -3.921], [0.0, 4.158, -3.921], [-7.841, 5.545, -1.96], [-3.921, 5.545, -1.96], [0.0, 0.0, -1.96], [0.0, 5.545, -1.96], [-5.881, 6.931, -1.96], [-1.96, 6.931, -1.96], [-9.802, 6.931, -1.96], [-1.96, 1.386, -1.96], [-5.881, 8.317, 0.0], [-5.881, 2.772, 0.0], [1.96, 2.772, 0.0], [-1.96, 2.772, 0.0], [-7.841, 4.158, 0.0], [-3.921, 4.158, 0.0], [-7.841, 9.703, 0.0], [0.0, 4.158, 0.0], [-7.841, 5.545, 1.96], [-3.921, 5.545, 1.96], [0.0, 0.0, 1.96], [0.0, 5.545, 1.96], [-5.881, 6.931, 1.96], [-1.96, 6.931, 1.96], [-9.802, 6.931, 1.96], [-1.96, 1.386, 1.96], [-5.881, 8.317, 3.921], [-5.881, 2.772, 3.921], [1.96, 2.772, 3.921], [-1.96, 2.772, 3.921], [-7.841, 4.158, 3.921], [-3.921, 4.158, 3.921], [-7.841, 9.703, 3.921], [0.0, 4.158, 3.921], [-7.839, 5.543, 5.879], [-3.907, 5.542, 5.898], [-0.016, -0.004, 5.876], [-0.014, 5.537, 5.899], [-5.873, 6.925, 5.879], [-1.95, 6.944, 5.899], [-9.815, 6.924, 5.873], [-1.973, 1.389, 5.898], [-7.869, 9.67, 7.812], [-7.817, 4.136, 7.826], [1.906, 2.774, 7.824], [-5.877, 8.316, 7.834], [-0.044, 4.173, 7.886], [-3.892, 4.187, 7.891], [-1.919, 8.316, 7.885], [-1.977, 2.738, 7.898], [-7.855, 5.592, 9.72], [-9.848, 6.862, 9.71], [-7.88, 11.006, 9.792], [-5.868, 6.942, 9.797], [-3.87, 5.621, 9.849], [-1.988, 1.321, 9.869], [-0.027, 5.491, 9.925], [-1.926, 7.026, 9.931], [-7.91, 9.539, 11.71], [-8.008, 4.411, 11.765], [0.045, 3.911, 11.777], [-5.842, 8.303, 11.779], [-5.922, 3.096, 11.796], [-9.786, 7.972, 11.82], [-3.824, 4.3, 11.846], [-2.033, 2.693, 11.855], [-9.51, 6.184, 13.456], [3.615, 5.401, 13.753], [-5.218, 7.232, 13.896], [-2.41, 7.914, 14.027], [0.739, 4.62, 14.033], [-2.32, 1.587, 14.042], [-3.278, 5.385, 14.102], [-8.069, 4.276, 14.484], [-9.103, 8.458, 14.614], [-6.628, 9.197, 15.042], [0.19, 2.057, 15.007], [-0.871, 6.24, 15.046], [-5.654, 4.91, 15.09], [-7.24, 6.782, 15.744], [-1.501, 3.837, 15.69], [-4.038, 3.044, 15.72], [-9.862, 5.937, 16.008], [-6.62, 3.765, 17.178], [-0.801, 1.036, 17.13], [-5.3, 8.62, 17.184], [0.543, 5.825, 17.156], [-8.06, 9.582, 17.181], [-2.186, 6.736, 17.182], [1.083, 3.255, 17.149], [-4.749, 6.038, 17.173], [-7.276, 6.722, 18.385], [-1.395, 3.902, 18.338], [-10.011, 5.9, 18.532], [-4.16, 3.067, 18.369], [0.153, 2.12, 19.468], [-5.711, 4.908, 19.467], [-9.159, 8.412, 19.463], [-3.238, 5.522, 19.469], [-2.285, 1.4, 19.481], [-8.151, 4.21, 19.507], [-6.704, 9.088, 19.492], [-0.811, 6.263, 19.496], [3.494, 5.32, 20.627], [-2.356, 8.076, 20.556], [0.724, 4.46, 20.606], [-5.114, 7.271, 20.407], [-7.653, 7.977, 21.8], [-1.723, 5.137, 21.793], [-10.226, 7.24, 21.806], [-4.33, 4.427, 21.765], [-1.212, 2.571, 21.786], [-7.081, 5.428, 21.766], [-3.776, 1.857, 21.788], [-9.695, 4.664, 21.824]]}, "structure_relaxed_in_r2scan": {"lattice_angstrom": [[3.921, 5.545, 0.0], [-11.762, 5.545, 0.0], [-6.885, 1.386, 39.013]], "species": ["Ga", "Ga", "Ga", "Ga", "Pd", "Pd", "Pd", "Pd", "Ga", "Ga", "Ga", "Ga", "Ga", "Ga", "Ga", "Ga", "Pd", "Si", "Ge", "Si", "Si", "Si", "Ge", "Ge", "Ge", "Ge", "Si", "Ge", "Si", "Ge", "Si", "Ge", "Si", "Si", "Si", "Ge", "Ge", "Si", "Si", "Ge", "Ge", "Si", "Si", "Si", "Si", "Ge", "Ge", "Ge", "Ge", "Si", "Si", "Si", "Si", "Ge", "Ge", "Ge", "Ge", "Si", "Si", "Si", "Si", "Ge", "Ge", "Ge", "Ge", "Si", "Si", "Si", "Si", "Ge", "Ge", "Ge", "Ge", "Si", "Si", "Si", "Si", "Ge", "Ge", "Ge", "Ge", "Si", "Si", "Si", "Si", "Ge", "Ge", "Ge", "Ge", "Si", "Si", "Si", "Si", "Ge", "Ge", "Ge", "Ge", "Ge", "Ge", "Si", "Si", "Ge", "Ge", "Si", "Si", "Si", "Ge", "Si", "Ge", "Si", "Ge", "Si", "Ge", "Ge", "Ge", "Ge", "Si", "Si", "Si", "Ge", "Si", "Pd", "Ga", "Ga", "Ga", "Ga", "Ga", "Ga", "Ga", "Ga", "Pd", "Pd", "Pd", "Pd", "Ga", "Ga", "Ga", "Ga", "Ga", "Ga", "Ga", "Ga", "Ga", "Ga", "Ga", "Ga", "Ga", "Ga", "Ga", "Ga", "Pd", "Pd", "Ga", "Ga", "Ga", "Ga", "Pd", "Pd", "Ga", "Ga", "Ga", "Ga", "Ga", "Ga", "Ga", "Ga", "Ga", "Ga", "Ga", "Ga"], "cartesian_positions_angstrom": [[1.963, 5.948, -16.02], [-4.002, 8.604, -15.624], [-5.415, 3.857, -15.667], [0.571, 1.244, -15.677], [-9.574, 4.93, -15.096], [-4.781, 6.246, -15.055], [-3.692, 2.057, -15.051], [1.222, 3.66, -15.131], [-1.253, 2.975, -14.595], [-8.081, 9.817, -14.461], [-7.212, 5.415, -14.072], [-2.257, 7.138, -14.031], [-3.172, 4.644, -14.001], [-6.318, 7.939, -14.018], [-9.161, 7.266, -13.897], [-0.229, 5.399, -13.783], [2.299, 6.245, -13.457], [-2.014, 8.253, -11.83], [-7.753, 4.275, -11.821], [-1.913, 2.439, -11.777], [-5.939, 8.637, -11.748], [-9.74, 8.304, -11.743], [-3.854, 3.908, -11.737], [-8.005, 9.986, -11.751], [-0.035, 4.02, -11.698], [-5.846, 7.02, -9.908], [-3.933, 5.501, -9.903], [-1.971, 6.87, -9.852], [-7.792, 5.619, -9.835], [-9.781, 6.944, -9.774], [-0.016, 5.48, -9.776], [-1.986, 1.328, -9.676], [3.921, 5.597, -9.695], [-1.968, 8.292, -7.89], [-5.834, 8.316, -7.873], [-7.809, 4.185, -7.886], [-3.959, 4.182, -7.875], [-9.788, 8.323, -7.824], [-2.007, 2.792, -7.806], [-7.806, 9.677, -7.82], [-0.016, 4.13, -7.81], [-7.824, 5.544, -5.894], [-3.931, 5.54, -5.89], [0.006, -0.002, -5.878], [-0.011, 5.543, -5.874], [-5.868, 6.944, -5.892], [-1.969, 6.934, -5.896], [-9.791, 6.927, -5.877], [-1.968, 1.382, -5.871], [-5.881, 8.317, -3.921], [-5.881, 2.772, -3.921], [1.96, 2.772, -3.921], [-1.96, 2.772, -3.921], [-7.841, 4.158, -3.921], [-3.921, 4.158, -3.921], [-7.841, 9.703, -3.921], [0.0, 4.158, -3.921], [-7.841, 5.545, -1.96], [-3.921, 5.545, -1.96], [0.0, 0.0, -1.96], [0.0, 5.545, -1.96], [-5.881, 6.931, -1.96], [-1.96, 6.931, -1.96], [-9.802, 6.931, -1.96], [-1.96, 1.386, -1.96], [-5.881, 8.317, 0.0], [-5.881, 2.772, 0.0], [1.96, 2.772, 0.0], [-1.96, 2.772, 0.0], [-7.841, 4.158, 0.0], [-3.921, 4.158, 0.0], [-7.841, 9.703, 0.0], [0.0, 4.158, 0.0], [-7.841, 5.545, 1.96], [-3.921, 5.545, 1.96], [0.0, 0.0, 1.96], [0.0, 5.545, 1.96], [-5.881, 6.931, 1.96], [-1.96, 6.931, 1.96], [-9.802, 6.931, 1.96], [-1.96, 1.386, 1.96], [-5.881, 8.317, 3.921], [-5.881, 2.772, 3.921], [1.96, 2.772, 3.921], [-1.96, 2.772, 3.921], [-7.841, 4.158, 3.921], [-3.921, 4.158, 3.921], [-7.841, 9.703, 3.921], [0.0, 4.158, 3.921], [-7.839, 5.541, 5.878], [-3.908, 5.542, 5.894], [-0.014, -0.002, 5.873], [-0.013, 5.538, 5.891], [-5.874, 6.925, 5.876], [-1.95, 6.942, 5.891], [-9.813, 6.925, 5.869], [-1.973, 1.388, 5.894], [-7.863, 9.672, 7.807], [-7.81, 4.129, 7.818], [1.91, 2.788, 7.803], [-5.874, 8.321, 7.822], [-0.044, 4.175, 7.874], [-3.894, 4.18, 7.883], [-1.918, 8.311, 7.871], [-1.974, 2.741, 7.888], [-7.843, 5.592, 9.694], [-9.83, 6.866, 9.67], [-7.863, 11.023, 9.771], [-5.866, 6.939, 9.771], [-3.879, 5.614, 9.831], [-1.98, 1.32, 9.85], [-0.02, 5.493, 9.903], [-1.933, 7.011, 9.904], [-7.881, 9.562, 11.69], [-8.007, 4.431, 11.747], [0.057, 3.898, 11.736], [-5.825, 8.301, 11.738], [-5.945, 3.078, 11.744], [-9.761, 7.981, 11.767], [-3.848, 4.27, 11.814], [-2.029, 2.703, 11.824], [-9.484, 6.23, 13.44], [3.661, 5.396, 13.773], [-5.249, 7.249, 13.884], [-2.418, 7.915, 14.009], [0.743, 4.637, 13.999], [-2.28, 1.594, 14.027], [-3.301, 5.402, 14.059], [-8.092, 4.265, 14.453], [-9.113, 8.498, 14.567], [-6.635, 9.201, 15.095], [0.206, 2.062, 15.038], [-0.879, 6.224, 15.053], [-5.665, 4.918, 15.078], [-7.275, 6.789, 15.66], [-1.539, 3.835, 15.647], [-4.043, 3.036, 15.632], [-9.822, 5.947, 15.992], [-6.593, 3.749, 17.181], [-0.795, 1.02, 17.133], [-5.262, 8.592, 17.165], [0.531, 5.788, 17.159], [-8.078, 9.589, 17.211], [-2.189, 6.756, 17.179], [1.088, 3.26, 17.164], [-4.749, 6.041, 17.169], [-7.291, 6.713, 18.349], [-1.411, 3.89, 18.319], [-10.006, 5.909, 18.52], [-4.153, 3.079, 18.331], [0.152, 2.123, 19.502], [-5.712, 4.911, 19.487], [-9.164, 8.411, 19.512], [-3.235, 5.523, 19.486], [-2.284, 1.406, 19.483], [-8.156, 4.218, 19.487], [-6.709, 9.073, 19.489], [-0.808, 6.268, 19.507], [3.499, 5.31, 20.674], [-2.381, 8.071, 20.623], [0.765, 4.485, 20.699], [-5.109, 7.279, 20.456], [-7.642, 7.957, 21.842], [-1.714, 5.129, 21.826], [-10.225, 7.199, 21.861], [-4.322, 4.421, 21.793], [-1.2, 2.596, 21.811], [-7.118, 5.432, 21.773], [-3.772, 1.881, 21.819], [-9.696, 4.652, 21.839]]}}, {"contact_face": "(100)", "contact_strains_percent": [5.5, -3.1], "area_angstrom2": 65.2, "formula": "Ga40Ge39Pd8Si39", "electron_barrier_eV": 0.82, "hole_barrier_eV": 0.22, "interface_energy_J_per_m2": 0.64, "k_mesh": [4, 4, 1], "largest_force_eV_per_angstrom": 0.096, "relaxation_settled": true, "thickest_mixed_layer_angstrom": 0.0, "contact_atoms": 48, "contact_atoms_over_3.6_angstrom_from_the_semiconductors": 34, "structure_from_the_learned_potential": {"lattice_angstrom": [[3.921, 5.545, 0.0], [-7.841, 5.545, 0.0], [1.932, -2.806, 39.09]], "species": ["Ga", "Ga", "Ga", "Ga", "Ga", "Ga", "Ga", "Ga", "Pd", "Pd", "Ga", "Ga", "Ga", "Ga", "Ga", "Ga", "Si", "Ge", "Si", "Ge", "Si", "Ge", "Ge", "Si", "Ge", "Si", "Ge", "Si", "Si", "Ge", "Si", "Si", "Ge", "Ge", "Si", "Si", "Si", "Ge", "Ge", "Ge", "Si", "Si", "Si", "Ge", "Ge", "Ge", "Si", "Si", "Si", "Ge", "Ge", "Ge", "Si", "Si", "Si", "Ge", "Ge", "Ge", "Si", "Si", "Si", "Ge", "Ge", "Ge", "Si", "Si", "Si", "Ge", "Ge", "Ge", "Si", "Si", "Si", "Ge", "Ge", "Ge", "Ge", "Ge", "Si", "Si", "Ge", "Si", "Si", "Ge", "Si", "Ge", "Si", "Ge", "Ge", "Si", "Ge", "Si", "Ge", "Si", "Ga", "Ga", "Ga", "Ga", "Ga", "Ga", "Pd", "Pd", "Ga", "Ga", "Ga", "Ga", "Ga", "Ga", "Ga", "Ga", "Pd", "Ga", "Pd", "Ga", "Ga", "Ga", "Ga", "Ga", "Ga", "Ga", "Ga", "Ga", "Pd", "Ga", "Pd", "Ga"], "cartesian_positions_angstrom": [[-1.255, 4.919, -17.133], [-0.643, 1.962, -17.117], [-6.344, 5.984, -17.079], [-3.409, 6.433, -17.072], [0.74, 7.701, -15.594], [1.292, 4.742, -15.576], [-4.239, 8.677, -15.498], [-1.584, 9.301, -15.492], [-0.946, 3.452, -15.091], [-4.884, 6.222, -15.013], [-3.032, 4.701, -14.243], [1.155, 2.232, -14.175], [-3.476, 10.763, -14.005], [-2.369, 7.268, -13.948], [-0.368, 5.638, -13.738], [-1.558, 1.295, -13.709], [1.916, 2.889, -11.898], [-3.865, 4.06, -11.898], [-1.983, 8.308, -11.788], [-3.893, 9.735, -11.777], [-1.898, 2.686, -11.72], [-0.034, 4.258, -11.677], [-5.869, 6.958, -9.942], [-3.915, 5.524, -9.943], [-1.968, 6.928, -9.82], [-3.901, 11.105, -9.816], [1.981, 6.917, -9.732], [-0.004, 5.581, -9.718], [-5.859, 8.302, -7.907], [-3.931, 4.178, -7.909], [-1.965, 8.314, -7.857], [-1.964, 2.792, -7.818], [-3.906, 9.712, -7.855], [0.015, 4.146, -7.812], [-3.924, 5.538, -5.91], [-7.838, 5.548, -5.887], [0.007, 5.545, -5.869], [-1.958, 6.928, -5.888], [-5.873, 6.939, -5.908], [1.962, 6.934, -5.872], [-1.96, 8.317, -3.921], [-5.881, 8.317, -3.921], [-1.96, 2.772, -3.921], [-3.921, 4.158, -3.921], [-3.921, 9.703, -3.921], [0.0, 4.158, -3.921], [-3.921, 5.545, -1.96], [0.0, 0.0, -1.96], [0.0, 5.545, -1.96], [-1.96, 6.931, -1.96], [-5.881, 6.931, -1.96], [1.96, 6.931, -1.96], [-1.96, 8.317, 0.0], [-5.881, 8.317, 0.0], [-1.96, 2.772, 0.0], [-3.921, 4.158, 0.0], [-3.921, 9.703, 0.0], [0.0, 4.158, 0.0], [-3.921, 5.545, 1.96], [-7.841, 5.545, 1.96], [0.0, 5.545, 1.96], [-1.96, 6.931, 1.96], [-5.881, 6.931, 1.96], [1.96, 6.931, 1.96], [-1.96, 8.317, 3.921], [1.96, 2.772, 3.921], [-1.96, 2.772, 3.921], [-3.921, 4.158, 3.921], [-3.921, 9.703, 3.921], [0.0, 4.158, 3.921], [-3.923, 5.547, 5.886], [-7.84, 5.543, 5.868], [-0.009, 5.536, 5.91], [-1.958, 6.937, 5.907], [-5.886, 6.932, 5.871], [1.956, 6.926, 5.887], [-3.916, 9.686, 7.81], [-3.917, 4.163, 7.852], [1.946, 2.788, 7.817], [-1.976, 2.765, 7.856], [-0.022, 4.173, 7.909], [-1.948, 8.297, 7.907], [-3.94, 11.119, 9.716], [-5.876, 6.908, 9.728], [-3.916, 5.552, 9.815], [1.937, 6.92, 9.817], [-0.01, 5.514, 9.944], [-1.964, 6.949, 9.938], [-3.974, 9.79, 11.671], [-5.835, 8.215, 11.719], [-3.912, 4.177, 11.773], [-2.001, 2.75, 11.786], [0.038, 4.046, 11.898], [-2.024, 8.423, 11.892], [-5.492, 6.81, 13.7], [3.532, 5.612, 13.74], [1.521, 7.24, 13.935], [-3.484, 5.186, 14.006], [-2.787, 7.752, 14.158], [0.871, 4.68, 14.244], [-1.008, 6.176, 15.014], [-4.89, 8.963, 15.092], [-4.27, 3.091, 15.494], [-1.61, 3.713, 15.492], [-6.576, 4.709, 15.578], [0.715, 2.115, 15.585], [0.479, 6.391, 17.068], [-4.597, 7.471, 17.117], [-2.458, 5.949, 17.087], [2.637, 4.884, 17.134], [-6.855, 6.182, 17.904], [-0.915, 2.126, 17.703], [-2.943, 3.399, 17.914], [-4.974, 4.667, 17.721], [-1.25, 7.599, 18.92], [1.49, 3.191, 18.955], [-0.705, 4.74, 18.923], [-3.457, 9.158, 18.951], [-0.466, 0.424, 20.138], [-2.665, 1.971, 20.169], [-3.212, 4.831, 20.17], [-5.414, 6.382, 20.144], [-0.982, 6.175, 21.175], [-3.006, 7.452, 21.372], [-4.896, 8.952, 21.192], [1.047, 4.902, 21.374]]}, "structure_relaxed_in_r2scan": {"lattice_angstrom": [[3.921, 5.545, 0.0], [-7.841, 5.545, 0.0], [1.928, -2.799, 38.981]], "species": ["Ga", "Ga", "Ga", "Ga", "Ga", "Ga", "Ga", "Ga", "Pd", "Pd", "Ga", "Ga", "Ga", "Ga", "Ga", "Ga", "Si", "Ge", "Si", "Ge", "Si", "Ge", "Ge", "Si", "Ge", "Si", "Ge", "Si", "Si", "Ge", "Si", "Si", "Ge", "Ge", "Si", "Si", "Si", "Ge", "Ge", "Ge", "Si", "Si", "Si", "Ge", "Ge", "Ge", "Si", "Si", "Si", "Ge", "Ge", "Ge", "Si", "Si", "Si", "Ge", "Ge", "Ge", "Si", "Si", "Si", "Ge", "Ge", "Ge", "Si", "Si", "Si", "Ge", "Ge", "Ge", "Si", "Si", "Si", "Ge", "Ge", "Ge", "Ge", "Ge", "Si", "Si", "Ge", "Si", "Si", "Ge", "Si", "Ge", "Si", "Ge", "Ge", "Si", "Ge", "Si", "Ge", "Si", "Ga", "Ga", "Ga", "Ga", "Ga", "Ga", "Pd", "Pd", "Ga", "Ga", "Ga", "Ga", "Ga", "Ga", "Ga", "Ga", "Pd", "Ga", "Pd", "Ga", "Ga", "Ga", "Ga", "Ga", "Ga", "Ga", "Ga", "Ga", "Pd", "Ga", "Pd", "Ga"], "cartesian_positions_angstrom": [[-1.275, 4.876, -17.117], [-0.617, 1.992, -17.097], [-6.366, 6.012, -17.08], [-3.386, 6.375, -17.062], [0.644, 7.703, -15.479], [1.403, 4.742, -15.448], [-4.236, 8.637, -15.489], [-1.571, 9.304, -15.518], [-0.941, 3.448, -15.045], [-4.898, 6.198, -15.001], [-3.037, 4.718, -14.22], [1.178, 2.22, -14.144], [-3.558, 10.751, -14.05], [-2.253, 7.282, -13.983], [-0.302, 5.63, -13.701], [-1.605, 1.297, -13.674], [1.91, 2.87, -11.846], [-3.872, 4.085, -11.859], [-1.97, 8.319, -11.778], [-3.911, 9.721, -11.773], [-1.919, 2.7, -11.685], [-0.04, 4.232, -11.646], [-5.874, 6.945, -9.91], [-3.917, 5.529, -9.909], [-1.972, 6.93, -9.816], [-3.91, 11.101, -9.817], [1.97, 6.911, -9.719], [-0.011, 5.58, -9.706], [-5.869, 8.305, -7.895], [-3.929, 4.174, -7.895], [-1.969, 8.32, -7.859], [-1.966, 2.788, -7.811], [-3.914, 9.711, -7.858], [0.009, 4.146, -7.804], [-3.925, 5.54, -5.902], [-7.842, 5.548, -5.888], [0.002, 5.546, -5.866], [-1.961, 6.932, -5.89], [-5.876, 6.938, -5.903], [1.958, 6.934, -5.869], [-1.96, 8.317, -3.921], [-5.881, 8.317, -3.921], [-1.96, 2.772, -3.921], [-3.921, 4.158, -3.921], [-3.921, 9.703, -3.921], [0.0, 4.158, -3.921], [-3.921, 5.545, -1.96], [0.0, 0.0, -1.96], [0.0, 5.545, -1.96], [-1.96, 6.931, -1.96], [-5.881, 6.931, -1.96], [1.96, 6.931, -1.96], [-1.96, 8.317, 0.0], [-5.881, 8.317, 0.0], [-1.96, 2.772, 0.0], [-3.921, 4.158, 0.0], [-3.921, 9.703, 0.0], [0.0, 4.158, 0.0], [-3.921, 5.545, 1.96], [-7.841, 5.545, 1.96], [0.0, 5.545, 1.96], [-1.96, 6.931, 1.96], [-5.881, 6.931, 1.96], [1.96, 6.931, 1.96], [-1.96, 8.317, 3.921], [1.96, 2.772, 3.921], [-1.96, 2.772, 3.921], [-3.921, 4.158, 3.921], [-3.921, 9.703, 3.921], [0.0, 4.158, 3.921], [-3.926, 5.546, 5.89], [-7.844, 5.544, 5.869], [-0.009, 5.537, 5.905], [-1.961, 6.937, 5.903], [-5.888, 6.932, 5.87], [1.954, 6.931, 5.891], [-3.92, 9.687, 7.806], [-3.923, 4.163, 7.861], [1.946, 2.784, 7.814], [-1.978, 2.772, 7.861], [-0.017, 4.17, 7.899], [-1.958, 8.301, 7.897], [-3.944, 11.119, 9.71], [-5.885, 6.907, 9.723], [-3.924, 5.552, 9.823], [1.937, 6.926, 9.818], [-0.009, 5.524, 9.915], [-1.966, 6.94, 9.912], [-3.977, 9.768, 11.649], [-5.857, 8.237, 11.693], [-3.928, 4.169, 11.78], [-1.985, 2.768, 11.782], [0.032, 4.081, 11.87], [-2.028, 8.406, 11.85], [-5.544, 6.828, 13.683], [3.602, 5.602, 13.716], [1.66, 7.265, 13.982], [-3.574, 5.186, 14.068], [-2.762, 7.749, 14.144], [0.866, 4.71, 14.242], [-1.026, 6.16, 15.021], [-4.885, 8.97, 15.065], [-4.262, 3.058, 15.502], [-1.597, 3.722, 15.546], [-6.458, 4.717, 15.471], [0.625, 2.128, 15.501], [0.494, 6.342, 17.08], [-4.573, 7.51, 17.121], [-2.481, 5.981, 17.108], [2.611, 4.844, 17.143], [-6.853, 6.176, 17.793], [-0.92, 2.11, 17.725], [-2.947, 3.387, 17.897], [-4.965, 4.676, 17.713], [-1.274, 7.598, 18.862], [1.482, 3.186, 18.945], [-0.684, 4.734, 18.864], [-3.443, 9.144, 18.934], [-0.475, 0.42, 20.073], [-2.647, 1.965, 20.148], [-3.234, 4.829, 20.149], [-5.398, 6.37, 20.083], [-0.988, 6.162, 21.111], [-2.997, 7.461, 21.305], [-4.894, 8.949, 21.224], [1.044, 4.891, 21.283]]}}, {"contact_face": "(101)", "contact_strains_percent": [1.0, -5.7], "area_angstrom2": 108.7, "formula": "Ga66Ge70Pd18Si70", "electron_barrier_eV": 0.88, "hole_barrier_eV": 0.16, "interface_energy_J_per_m2": 0.61, "k_mesh": [4, 2, 1], "largest_force_eV_per_angstrom": 0.05, "relaxation_settled": true, "thickest_mixed_layer_angstrom": 0.0, "contact_atoms": 84, "contact_atoms_over_3.6_angstrom_from_the_semiconductors": 55, "structure_from_the_learned_potential": {"lattice_angstrom": [[3.921, 5.545, 0.0], [-11.762, 11.089, 0.0], [3.275, -5.885, 40.931]], "species": ["Ga", "Ga", "Ga", "Pd", "Pd", "Pd", "Ga", "Ga", "Ga", "Ga", "Ga", "Ga", "Ga", "Ga", "Ga", "Ga", "Ga", "Pd", "Pd", "Pd", "Ga", "Ga", "Ga", "Ga", "Pd", "Ga", "Ga", "Ga", "Pd", "Si", "Si", "Si", "Ge", "Ge", "Ge", "Si", "Ge", "Ge", "Si", "Ge", "Ge", "Ge", "Si", "Si", "Si", "Ge", "Si", "Si", "Ge", "Si", "Si", "Si", "Ge", "Ge", "Ge", "Si", "Ge", "Ge", "Si", "Si", "Si", "Si", "Ge", "Ge", "Ge", "Si", "Si", "Ge", "Ge", "Si", "Si", "Si", "Si", "Si", "Ge", "Ge", "Ge", "Ge", "Ge", "Si", "Si", "Si", "Si", "Si", "Ge", "Ge", "Ge", "Ge", "Ge", "Si", "Si", "Si", "Si", "Si", "Ge", "Ge", "Ge", "Ge", "Ge", "Si", "Si", "Si", "Si", "Si", "Ge", "Ge", "Ge", "Ge", "Ge", "Si", "Si", "Si", "Si", "Si", "Ge", "Ge", "Ge", "Ge", "Ge", "Si", "Si", "Si", "Si", "Si", "Ge", "Ge", "Ge", "Ge", "Ge", "Si", "Si", "Si", "Si", "Si", "Ge", "Ge", "Ge", "Ge", "Ge", "Ge", "Ge", "Ge", "Ge", "Si", "Ge", "Si", "Si", "Si", "Si", "Ge", "Si", "Si", "Si", "Si", "Ge", "Ge", "Si", "Ge", "Ge", "Ge", "Ge", "Ge", "Ge", "Si", "Ge", "Si", "Si", "Si", "Si", "Pd", "Ga", "Ga", "Ga", "Ga", "Ga", "Pd", "Pd", "Pd", "Ga", "Ga", "Ga", "Ga", "Ga", "Ga", "Ga", "Ga", "Ga", "Ga", "Ga", "Ga", "Ga", "Pd", "Pd", "Pd", "Ga", "Ga", "Ga", "Ga", "Ga", "Ga", "Ga", "Ga", "Ga", "Ga", "Ga", "Ga", "Ga", "Ga", "Ga", "Pd", "Pd", "Pd", "Ga", "Ga", "Ga", "Ga", "Ga", "Ga", "Ga", "Ga", "Ga", "Ga", "Ga", "Ga"], "cartesian_positions_angstrom": [[-2.732, 5.574, -18.882], [-4.936, 10.707, -19.012], [-7.93, 16.492, -18.828], [-8.105, 13.853, -18.922], [-2.854, 2.895, -18.754], [-5.656, 8.253, -18.67], [-7.912, 9.599, -18.678], [1.446, 4.111, -18.631], [-1.304, 9.753, -18.367], [-1.013, 4.109, -17.623], [-6.693, 11.892, -17.615], [-9.776, 11.914, -17.369], [-3.245, 11.941, -17.401], [-0.504, 6.802, -17.319], [-3.979, 7.102, -17.094], [-6.542, 14.838, -17.136], [2.344, 6.778, -16.978], [-8.178, 10.146, -16.211], [0.813, 4.89, -16.207], [-5.334, 5.17, -15.96], [-6.133, 8.649, -15.936], [-3.465, 3.566, -15.933], [-4.924, 13.284, -15.797], [-2.01, 8.142, -15.761], [-7.943, 12.99, -15.777], [-3.905, 9.869, -15.705], [1.237, 2.499, -15.646], [-8.547, 15.48, -15.551], [-1.164, 3.123, -15.302], [-7.832, 10.957, -13.967], [0.036, 5.458, -13.959], [-3.977, 5.526, -13.899], [-5.909, 7.037, -13.84], [-1.952, 6.822, -13.721], [-5.924, 12.424, -13.685], [-3.911, 11.122, -13.64], [1.937, 7.002, -13.66], [-9.717, 12.403, -13.6], [-0.021, 0.077, -13.621], [-3.964, 4.174, -11.859], [0.03, 4.197, -11.864], [-7.827, 9.694, -11.864], [-1.948, 8.25, -11.789], [-5.864, 8.325, -11.796], [-5.88, 13.868, -11.785], [-3.882, 9.667, -11.738], [-9.791, 13.878, -11.734], [-1.967, 2.853, -11.744], [-7.832, 15.254, -11.72], [-3.934, 5.534, -9.86], [-7.838, 11.076, -9.871], [0.027, 5.546, -9.855], [-5.872, 12.467, -9.826], [-5.879, 6.938, -9.826], [-1.952, 6.906, -9.809], [-3.908, 11.077, -9.796], [1.965, 6.97, -9.8], [-9.791, 12.479, -9.787], [-7.843, 16.653, -9.779], [-5.88, 13.853, -7.857], [-1.958, 8.3, -7.849], [-5.88, 8.314, -7.855], [-3.926, 4.159, -7.873], [-7.839, 9.702, -7.883], [0.014, 4.164, -7.874], [-9.791, 13.861, -7.83], [-1.957, 2.785, -7.832], [-3.913, 9.696, -7.837], [-7.834, 15.253, -7.832], [-7.838, 11.079, -5.9], [-3.924, 5.539, -5.896], [-3.92, 11.087, -5.881], [-11.759, 11.092, -5.874], [0.004, 5.539, -5.895], [-5.878, 12.474, -5.886], [-1.957, 6.923, -5.881], [-5.88, 6.931, -5.886], [-9.794, 12.472, -5.875], [1.963, 6.934, -5.879], [-5.881, 13.861, -3.921], [-1.96, 8.317, -3.921], [-5.881, 8.317, -3.921], [-9.802, 13.861, -3.921], [-1.96, 2.772, -3.921], [-7.841, 9.703, -3.921], [-3.921, 4.158, -3.921], [-3.921, 9.703, -3.921], [-7.841, 15.248, -3.921], [0.0, 4.158, -3.921], [-7.841, 11.089, -1.96], [-3.921, 5.545, -1.96], [-3.921, 11.089, -1.96], [0.0, 0.0, -1.96], [0.0, 5.545, -1.96], [-5.881, 12.475, -1.96], [-1.96, 6.931, -1.96], [-5.881, 6.931, -1.96], [-9.802, 12.475, -1.96], [1.96, 6.931, -1.96], [-5.881, 13.861, 0.0], [-1.96, 8.317, 0.0], [-5.881, 8.317, 0.0], [-9.802, 13.861, 0.0], [-1.96, 2.772, 0.0], [-7.841, 9.703, 0.0], [-3.921, 4.158, 0.0], [-3.921, 9.703, 0.0], [-7.841, 15.248, 0.0], [0.0, 4.158, 0.0], [-7.841, 11.089, 1.96], [-3.921, 5.545, 1.96], [-3.921, 11.089, 1.96], [-11.762, 11.089, 1.96], [0.0, 5.545, 1.96], [-5.881, 12.475, 1.96], [-1.96, 6.931, 1.96], [-5.881, 6.931, 1.96], [-9.802, 12.475, 1.96], [1.96, 6.931, 1.96], [-5.881, 13.861, 3.921], [-1.96, 8.317, 3.921], [-5.881, 8.317, 3.921], [1.96, 2.772, 3.921], [-1.96, 2.772, 3.921], [-7.841, 9.703, 3.921], [-3.921, 4.158, 3.921], [-3.921, 9.703, 3.921], [-7.841, 15.248, 3.921], [0.0, 4.158, 3.921], [-7.849, 11.079, 5.894], [-3.922, 5.546, 5.881], [-3.927, 11.109, 5.864], [-11.769, 11.081, 5.882], [0.002, 5.536, 5.889], [-5.891, 12.485, 5.907], [-1.956, 6.925, 5.868], [-5.88, 6.944, 5.894], [-9.806, 12.466, 5.877], [1.959, 6.937, 5.907], [-7.852, 15.228, 7.835], [-3.917, 9.725, 7.81], [-3.92, 4.158, 7.841], [0.003, 4.149, 7.855], [-1.967, 8.329, 7.808], [-7.866, 9.705, 7.872], [-9.812, 13.838, 7.844], [-5.885, 8.344, 7.859], [-1.962, 2.76, 7.9], [-5.894, 13.83, 7.917], [-1.955, 6.936, 9.74], [-3.932, 5.566, 9.793], [-7.873, 16.606, 9.796], [-3.882, 11.096, 9.781], [-0.01, 5.55, 9.817], [-9.85, 12.465, 9.817], [-5.862, 6.981, 9.835], [-7.88, 11.07, 9.86], [1.945, 6.942, 9.901], [-5.894, 12.435, 9.912], [-7.861, 15.15, 11.689], [-3.813, 9.656, 11.706], [-3.926, 4.197, 11.77], [-7.88, 9.616, 11.771], [1.864, 2.787, 11.778], [-0.102, 4.227, 11.821], [-1.863, 8.147, 11.818], [-5.852, 8.317, 11.872], [-2.005, 2.733, 11.955], [-5.894, 13.709, 12.005], [-0.819, 6.304, 13.26], [-3.706, 11.679, 13.217], [-3.296, 6.382, 13.296], [3.554, 5.5, 13.664], [-9.912, 12.48, 13.766], [-7.946, 10.983, 13.841], [-5.503, 7.395, 14.06], [-5.887, 12.516, 14.106], [1.839, 7.42, 14.189], [-1.44, 10.423, 14.2], [0.964, 5.051, 14.449], [-1.929, 4.372, 14.645], [-6.362, 14.92, 14.928], [-0.481, 8.082, 14.999], [-5.946, 9.998, 15.203], [-3.713, 8.539, 15.336], [-9.019, 14.466, 15.31], [-7.713, 7.689, 15.418], [0.043, 2.068, 15.552], [-7.646, 12.416, 16.192], [-5.401, 6.634, 16.53], [1.355, 6.767, 16.636], [-8.352, 9.808, 16.612], [-1.849, 9.525, 16.636], [0.862, 4.134, 16.925], [-4.03, 10.959, 16.894], [-10.432, 11.258, 16.979], [-1.391, 5.225, 17.04], [-0.64, 2.372, 18.219], [-3.338, 7.78, 17.989], [-5.873, 13.52, 17.91], [2.851, 5.13, 18.019], [-3.898, 4.983, 17.97], [-6.523, 10.732, 18.067], [-9.427, 13.438, 18.135], [-0.512, 7.768, 18.052], [-7.027, 7.911, 18.154], [0.276, 4.665, 19.415], [-2.437, 10.248, 19.196], [-8.892, 10.375, 19.272], [-11.126, 11.665, 19.593], [-2.05, 5.993, 19.412], [-4.608, 11.636, 19.406], [-7.549, 14.555, 19.691], [-2.534, 3.328, 19.702], [-5.042, 8.968, 19.599], [2.228, 5.834, 20.779], [-4.304, 5.752, 20.665], [-6.841, 11.455, 20.799], [-0.278, 6.941, 20.885], [-6.807, 6.828, 21.043], [-9.304, 12.611, 20.96], [-0.011, 2.685, 21.193], [-2.65, 8.172, 20.788], [-5.177, 13.79, 20.772]]}, "structure_relaxed_in_r2scan": {"lattice_angstrom": [[3.921, 5.545, 0.0], [-11.762, 11.089, 0.0], [3.372, -6.248, 41.116]], "species": ["Ga", "Ga", "Ga", "Pd", "Pd", "Pd", "Ga", "Ga", "Ga", "Ga", "Ga", "Ga", "Ga", "Ga", "Ga", "Ga", "Ga", "Pd", "Pd", "Pd", "Ga", "Ga", "Ga", "Ga", "Pd", "Ga", "Ga", "Ga", "Pd", "Si", "Si", "Si", "Ge", "Ge", "Ge", "Si", "Ge", "Ge", "Si", "Ge", "Ge", "Ge", "Si", "Si", "Si", "Ge", "Si", "Si", "Ge", "Si", "Si", "Si", "Ge", "Ge", "Ge", "Si", "Ge", "Ge", "Si", "Si", "Si", "Si", "Ge", "Ge", "Ge", "Si", "Si", "Ge", "Ge", "Si", "Si", "Si", "Si", "Si", "Ge", "Ge", "Ge", "Ge", "Ge", "Si", "Si", "Si", "Si", "Si", "Ge", "Ge", "Ge", "Ge", "Ge", "Si", "Si", "Si", "Si", "Si", "Ge", "Ge", "Ge", "Ge", "Ge", "Si", "Si", "Si", "Si", "Si", "Ge", "Ge", "Ge", "Ge", "Ge", "Si", "Si", "Si", "Si", "Si", "Ge", "Ge", "Ge", "Ge", "Ge", "Si", "Si", "Si", "Si", "Si", "Ge", "Ge", "Ge", "Ge", "Ge", "Si", "Si", "Si", "Si", "Si", "Ge", "Ge", "Ge", "Ge", "Ge", "Ge", "Ge", "Ge", "Ge", "Si", "Ge", "Si", "Si", "Si", "Si", "Ge", "Si", "Si", "Si", "Si", "Ge", "Ge", "Si", "Ge", "Ge", "Ge", "Ge", "Ge", "Ge", "Si", "Ge", "Si", "Si", "Si", "Si", "Pd", "Ga", "Ga", "Ga", "Ga", "Ga", "Pd", "Pd", "Pd", "Ga", "Ga", "Ga", "Ga", "Ga", "Ga", "Ga", "Ga", "Ga", "Ga", "Ga", "Ga", "Ga", "Pd", "Pd", "Pd", "Ga", "Ga", "Ga", "Ga", "Ga", "Ga", "Ga", "Ga", "Ga", "Ga", "Ga", "Ga", "Ga", "Ga", "Ga", "Pd", "Pd", "Pd", "Ga", "Ga", "Ga", "Ga", "Ga", "Ga", "Ga", "Ga", "Ga", "Ga", "Ga", "Ga"], "cartesian_positions_angstrom": [[-2.872, 5.741, -18.902], [-5.034, 10.951, -19.39], [-8.03, 16.76, -18.248], [-8.401, 14.225, -19.12], [-3.014, 3.133, -18.894], [-5.903, 8.614, -18.416], [-8.041, 9.974, -18.798], [1.166, 4.373, -18.84], [-1.411, 9.903, -18.299], [-1.218, 4.25, -17.552], [-5.856, 11.209, -16.932], [-9.542, 11.921, -17.526], [-3.275, 11.951, -17.549], [-0.509, 6.927, -17.306], [-4.05, 7.209, -17.096], [-6.42, 14.824, -17.518], [2.104, 7.034, -16.9], [-8.029, 10.111, -16.196], [0.78, 4.917, -16.288], [-5.406, 5.284, -15.919], [-6.286, 8.338, -15.765], [-3.489, 3.692, -15.493], [-5.264, 13.58, -15.553], [-2.017, 8.193, -15.732], [-7.692, 12.996, -16.328], [-3.97, 9.832, -15.644], [1.43, 2.584, -15.654], [-8.406, 15.473, -15.802], [-1.105, 3.203, -15.251], [-7.888, 10.984, -13.938], [0.017, 5.446, -13.967], [-3.97, 5.584, -13.78], [-5.965, 6.964, -13.68], [-1.933, 6.858, -13.699], [-5.935, 12.363, -13.553], [-3.959, 11.037, -13.547], [1.954, 6.944, -13.71], [-9.832, 12.368, -13.635], [-0.039, -0.051, -13.692], [-3.952, 4.148, -11.809], [0.018, 4.18, -11.867], [-7.868, 9.709, -11.846], [-1.942, 8.24, -11.741], [-5.912, 8.327, -11.702], [-5.891, 13.854, -11.701], [-3.897, 9.612, -11.661], [-9.836, 13.817, -11.735], [-1.955, 2.802, -11.762], [-7.88, 15.187, -11.749], [-3.927, 5.526, -9.826], [-7.856, 11.072, -9.847], [0.019, 5.523, -9.852], [-5.887, 12.45, -9.772], [-5.89, 6.905, -9.778], [-1.946, 6.89, -9.781], [-3.925, 11.059, -9.756], [1.958, 6.944, -9.807], [-9.823, 12.448, -9.783], [-7.866, 16.612, -9.81], [-5.887, 13.85, -7.828], [-1.957, 8.293, -7.833], [-5.887, 8.306, -7.83], [-3.921, 4.146, -7.855], [-7.846, 9.696, -7.866], [0.008, 4.155, -7.867], [-9.809, 13.842, -7.831], [-1.955, 2.767, -7.84], [-3.917, 9.68, -7.809], [-7.852, 15.236, -7.843], [-7.843, 11.079, -5.891], [-3.92, 5.535, -5.889], [-3.922, 11.084, -5.87], [-11.766, 11.081, -5.882], [0.005, 5.535, -5.892], [-5.882, 12.47, -5.872], [-1.955, 6.922, -5.874], [-5.88, 6.925, -5.873], [-9.803, 12.467, -5.873], [1.962, 6.932, -5.88], [-5.881, 13.861, -3.921], [-1.96, 8.317, -3.921], [-5.881, 8.317, -3.921], [-9.802, 13.861, -3.921], [-1.96, 2.772, -3.921], [-7.841, 9.703, -3.921], [-3.921, 4.158, -3.921], [-3.921, 9.703, -3.921], [-7.841, 15.248, -3.921], [0.0, 4.158, -3.921], [-7.841, 11.089, -1.96], [-3.921, 5.545, -1.96], [-3.921, 11.089, -1.96], [0.0, 0.0, -1.96], [0.0, 5.545, -1.96], [-5.881, 12.475, -1.96], [-1.96, 6.931, -1.96], [-5.881, 6.931, -1.96], [-9.802, 12.475, -1.96], [1.96, 6.931, -1.96], [-5.881, 13.861, 0.0], [-1.96, 8.317, 0.0], [-5.881, 8.317, 0.0], [-9.802, 13.861, 0.0], [-1.96, 2.772, 0.0], [-7.841, 9.703, 0.0], [-3.921, 4.158, 0.0], [-3.921, 9.703, 0.0], [-7.841, 15.248, 0.0], [0.0, 4.158, 0.0], [-7.841, 11.089, 1.96], [-3.921, 5.545, 1.96], [-3.921, 11.089, 1.96], [-11.762, 11.089, 1.96], [0.0, 5.545, 1.96], [-5.881, 12.475, 1.96], [-1.96, 6.931, 1.96], [-5.881, 6.931, 1.96], [-9.802, 12.475, 1.96], [1.96, 6.931, 1.96], [-5.881, 13.861, 3.921], [-1.96, 8.317, 3.921], [-5.881, 8.317, 3.921], [1.96, 2.772, 3.921], [-1.96, 2.772, 3.921], [-7.841, 9.703, 3.921], [-3.921, 4.158, 3.921], [-3.921, 9.703, 3.921], [-7.841, 15.248, 3.921], [0.0, 4.158, 3.921], [-7.837, 11.087, 5.878], [-3.904, 5.545, 5.876], [-3.911, 11.11, 5.853], [-11.752, 11.082, 5.88], [0.015, 5.536, 5.886], [-5.877, 12.484, 5.898], [-1.941, 6.926, 5.865], [-5.864, 6.941, 5.883], [-9.794, 12.473, 5.875], [1.975, 6.935, 5.903], [-7.823, 15.239, 7.839], [-3.891, 9.715, 7.781], [-3.888, 4.148, 7.825], [0.025, 4.151, 7.85], [-1.939, 8.325, 7.804], [-7.838, 9.704, 7.839], [-9.784, 13.852, 7.836], [-5.859, 8.343, 7.836], [-1.931, 2.753, 7.897], [-5.867, 13.841, 7.895], [-1.922, 6.931, 9.738], [-3.897, 5.56, 9.762], [-7.818, 16.618, 9.801], [-3.842, 11.092, 9.732], [0.03, 5.547, 9.804], [-9.8, 12.482, 9.8], [-5.827, 6.973, 9.795], [-7.839, 11.081, 9.804], [1.985, 6.938, 9.904], [-5.852, 12.432, 9.874], [-7.79, 15.173, 11.708], [-3.783, 9.627, 11.632], [-3.873, 4.148, 11.709], [-7.836, 9.592, 11.682], [1.93, 2.815, 11.759], [-0.067, 4.229, 11.816], [-1.819, 8.155, 11.804], [-5.801, 8.312, 11.821], [-1.955, 2.712, 11.964], [-5.836, 13.707, 11.958], [-0.907, 6.337, 13.33], [-3.599, 11.643, 13.144], [-3.347, 6.216, 13.249], [3.594, 5.509, 13.702], [-9.839, 12.514, 13.748], [-7.797, 11.094, 13.606], [-5.455, 7.37, 14.005], [-5.734, 12.49, 14.048], [1.794, 7.345, 14.188], [-1.545, 10.342, 14.262], [0.891, 4.96, 14.41], [-1.883, 4.292, 14.738], [-6.282, 14.806, 15.026], [-0.489, 8.084, 15.096], [-5.998, 10.007, 15.177], [-3.636, 8.638, 15.074], [-8.988, 14.547, 15.468], [-7.634, 7.836, 15.381], [-0.0, 2.07, 15.519], [-7.664, 12.397, 15.942], [-5.402, 6.59, 16.453], [1.25, 6.658, 16.64], [-8.427, 9.909, 16.749], [-2.007, 9.477, 16.768], [0.813, 4.11, 17.047], [-4.096, 11.028, 16.814], [-10.253, 11.657, 17.074], [-1.617, 4.848, 17.228], [-0.788, 2.229, 18.177], [-3.494, 7.732, 17.95], [-6.103, 13.713, 17.937], [3.09, 5.024, 17.77], [-4.15, 5.096, 18.13], [-6.566, 10.916, 18.014], [-9.943, 13.686, 18.922], [-0.697, 7.627, 17.967], [-7.099, 7.994, 18.137], [0.228, 4.725, 19.585], [-2.602, 10.227, 19.312], [-8.887, 10.396, 19.378], [-11.329, 11.633, 19.765], [-2.128, 5.991, 19.551], [-4.637, 11.728, 19.269], [-7.737, 14.554, 19.813], [-2.673, 3.318, 19.419], [-5.165, 9.049, 19.653], [2.106, 5.842, 21.12], [-4.412, 5.772, 20.845], [-6.7, 11.388, 20.91], [-0.204, 7.171, 20.786], [-7.111, 6.634, 21.307], [-9.376, 12.277, 21.24], [-0.078, 2.614, 21.474], [-2.744, 8.154, 20.89], [-5.269, 13.765, 20.78]]}}], "notes_on_the_results": {"notes": ["at hole barriers under 0.13 eV the Fermi level is inside r²SCAN's own valence band, whose holes may hold the barrier up", "the search could add or remove atoms at the chemical potentials given, as if from a reservoir, and the interface energy includes what that gained; had the two crystals been their only source, with pure elements left over, the same cells would give 0.75 J/m², or less if those elements reacted in turn"]}, "run_times": ["structure search with the learned potential PET-MAD, 4 runs (126 to 224 atoms): 631 to 1,512 s each on 16 vCPUs (AMD EPYC).", "r²SCAN relaxation in our DFT code, 3 runs (126 to 170 atoms): 127 to 189 s each on 16 vCPUs (AMD EPYC).", "r²SCAN single point in our DFT code (133 atoms): 1,013 s on 16 vCPUs (AMD EPYC).", "r²SCAN single point in our DFT code, 2 runs (126 to 170 atoms): 182 to 215 s each on 16 vCPUs (AMD EPYC).", "r²SCAN relaxation in our DFT code (224 atoms): 1,100 s on 60 vCPUs (Intel Xeon).", "r²SCAN single point in our DFT code (224 atoms): 165 s on 60 vCPUs (AMD EPYC)."]}